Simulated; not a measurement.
{"formula": "Ag3PO4", "space_group": "P-43n", "property": "the gap in a hybrid that is tuned to an exact condition in this crystal", "method": {"name": "an optimally tuned hybrid, starting from the crystal as relaxed in r²SCAN", "program": "Our DFT code; Quantum ESPRESSO 7.5 and the patched development version 8.0dev_s227 for the tuning; Wannier90 4.0.3", "run_in": "an optimally tuned hybrid with spin–orbit coupling", "in_general": "It is a PBE-based variant of Wing et al.'s hybrid (arXiv:2012.03278). Exact exchange has a share 1/ε∞ at long range. At short range it is tuned until removing an electron from a valence Wannier function costs its level's depth. Elements beyond Ni bring spin–orbit coupling. On 16 simple solids' measured cells, ours missed measured gaps by 0.13 eV on average, 0.4 at worst, allowing for omitted zero-point motion. Quantum ESPRESSO gives the energies, Wannier90 the function, pydefect the images' term and our DFT code the bands. Our own scripts find the share and the function's level and spread, and take spin–orbit coupling and off-mesh edges from a simpler hybrid.", "caveats": ["With r²SCAN's permittivity in place of a hybrid's, this version's gaps lay 0.1 eV under the published method's on average in 16 solids, and 0.3 eV under at most."]}, "notes": ["The crystal as relaxed in r²SCAN was calculated, with no atom moved, in a hybrid based on PBE whose share of exact exchange changes smoothly with the distance between electrons, from one value to another, and is half-way at 1.3 Å. That distance, set by a range parameter of 0.2 per bohr, is held fixed. Quantum ESPRESSO and Wannier90 tuned the share, and our DFT code gave the bands."], "caution": "Some of these results are doubtful; see the notes after them.", "values": {"band_gap_by_the_optimally_tuned_hybrid_in_eV": 3.23, "excess_of_the_least_direct_gap_over_the_band_gap_by_the_optimally_tuned_hybrid_in_eV": 0.13, "tuned_share_of_exact_exchange_at_short_range_in_%": 40.2, "spread_of_the_Wannier_function_that_it's_tuned_on_in_Å²": 0.98}, "structure": {"cell": {"a": 6.019}, "sites": [["Ag", "6c", 0.25, 0.5, 0], ["P", "2a", 0, 0, 0], ["O", "8e", 0.1488, 0.1488, 0.1488]], "relaxed_in": "r²SCAN", "starting_structure": "a measured one from the Crystallography Open Database"}, "notes_on_the_results": {"notes": ["At long range the share is 24.4%, the inverse of the electronic permittivity, which by perturbation theory in r²SCAN is 4.10.", "The share at short range was tuned on a Wannier function of the topmost isolated valence bands (23 per formula unit). Of the functions nearest to Ag, which make up 49% of the levels near the valence top, it had the highest mean level in a first trial. Its centre is at Ag, and its spread is 0.98 Å². The functions nearest to O make up 51%, and tuning on one of them could move the gap by a few tenths of an eV or more.", "In exact theory, taking an electron out of the highest filled level costs just that level's depth. A solid's bands are too spread out to show whether a hybrid obeys this, so it is asked of the function. In a cell of 32 atoms, with 0.67 eV added for the hole's periodic images, taking the electron out cost 0.48 eV more than the depth at a share of 30%, and 0.08 eV less than the depth at a share of 42%. A straight line through those gives the tuned share, 40.2%. An error of a tenth in the images' term would move that by 1.4 points.", "Band gap in the tuned hybrid, with spin–orbit coupling: 3.23 eV, indirect, from M to Γ. The least direct gap is 3.36 eV, at Γ. Without the coupling the band gap is 3.24 eV."]}, "run_times": {"this_calculation": ["Our DFT code, r²SCAN DFPT permittivity and Born charges with their ground state (16 atoms, 256 k-points, further k-points of its own for the field's response): 5 s on one H100 GPU.", "pydefect, image-charge correction: 2 s on 4 vCPUs (Intel Xeon).", "Our DFT code, PBE-based global hybrid single point (16 atoms, 5×5×5 k-mesh): 28 s on 16 vCPUs (AMD EPYC).", "Our DFT code, PBE-based global hybrid single point with band energies (16 atoms, 5×5×5 k-mesh, bands at 2 k-points): 81 s on 16 vCPUs (Intel Xeon).", "Our DFT code, range-separated hybrid single point (16 atoms, 5×5×5 k-mesh): 26 s on 16 vCPUs (AMD EPYC).", "Our DFT code, r²SCAN+SOC single point with band energies (16 atoms, 54 k-points, with a search for the band edges over many further k-points): 27 s on 4 vCPUs (AMD EPYC 9R45).", "Our DFT code, PBE-based global hybrid+SOC single point with band energies (16 atoms, 5×5×5 k-mesh, bands at 1 k-point): 11 min on 32 vCPUs (Intel Xeon)."]}}